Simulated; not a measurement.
{"formula": "ZnNi4O8", "space_group": "R-3m", "property": "electronic permittivity and Born charges", "method": {"name": "HSE06 perturbation theory, with the ions held, on the structure from r²SCAN+U (U = 2.4 eV on Ni), in its magnetic order and averaged over that order's domains", "program": "dft", "known_error": "In our tests of HSE06 on 15 magnetic insulators, beside four in which it gave no value or didn't finish, the electronic permittivity was typically 6% from the measured one, and no crystal's mean error was much over 10%, except in two compounds of Eu, whose values were 20 and 51% too high."}, "notes": ["The indices and the reflectance, at normal incidence, hold well below the gap and above the vibrations, and the polarisability is by Clausius and Mossotti's relation. A single permittivity is a mean over directions, and the single index and the reflectance follow from the mean electronic permittivity. The principal indices are listed lowest first, and the birefringence is their spread.", "Tensors have x along a and y in the plane of a and b, and a Born tensor is that of the atom at its site's listed position, with a row for each direction of the field. An element's sites are numbered in the structure's order.", "The structure's stability wasn't tested in HSE06.", "The remaining notes are on the crystal's structure and ground state.", "In our tests on oxides of divalent Mn or Ni, the gap in r²SCAN with a U was mostly too narrow, by up to 1.8 eV.", "r²SCAN+U can choose the wrong magnetic order, or give one to a crystal that really has none."], "caution": "Some of these results are doubtful; see the notes after them.", "values": {"electronic_permittivity": 6.77, "refractive_index": 2.6, "principal_refractive_indices": [1.887, 2.894, 2.894], "birefringence": 1.006, "reflectance_below_the_gap": 0.198, "electronic_polarisability_Å3_per_formula_unit": 21.5, "electronic_permittivity_tensor": [[8.37, 0, 0], [0, 8.37, 0], [0, 0, 3.56]], "born_charges_e": [{"site": "Zn", "mean": 2.38, "tensor": [[1.59, 0, 0], [0, 1.59, 0], [0, 0, 3.96]]}, {"site": "Ni1", "mean": 1.99, "tensor": [[2.62, 0, 0], [0, 2.62, 0], [0, 0, 0.72]]}, {"site": "Ni2", "mean": 3.21, "tensor": [[2.76, 0, 0], [0, 6.16, -1.11], [0, -0.35, 0.72]]}, {"site": "O1", "mean": -1.86, "tensor": [[-2.65, 0, 0], [0, -2.65, 0], [0, 0, -0.28]]}, {"site": "O2", "mean": -1.71, "tensor": [[-1.55, -0.86, -0.22], [-0.86, -2.54, 0.13], [-0.04, 0.02, -1.05]]}]}, "structure": {"cell": {"a": 5.654, "c": 14.815}, "sites": [["Zn", "3a", 0, 0, 0], ["Ni", "3b", 0, 0, 0.5], ["Ni", "9d", 0.5, 0, 0.5], ["O", "6c", 0, 0, 0.2305], ["O", "18h", 0.1539, 0.8461, 0.099]], "relaxed_in": "r²SCAN+U (U = 2.4 eV on Ni)", "starting_structure": "a calculated one from the Alexandria database"}, "ground_state": {"method": "r²SCAN+U", "program": "dft", "energy_above_hull_meV_per_atom": 89, "magnetic_order": "antiferromagnetic"}, "notes_on_the_results": {"notes": ["Where the gap without exact exchange is narrow or closed, as it is here, HSE06's electronic permittivity can be far off."]}, "run_times": {"this_property": ["HSE06 single point (26 atoms, 36 k-points, spin-polarised): 8.6 min on 16 vCPUs (AMD EPYC).", "HSE06 DFPT permittivity and Born charges with their ground state (26 atoms, 36 k-points, spin-polarised): 91 min on 32 vCPUs (AMD EPYC).", "Together these used 51 vCPU-hours."]}}